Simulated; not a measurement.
{"formula": "Sr3Ir2Sn4", "space_group": "C2/m", "property": "electric field gradients and quadrupole couplings", "method": {"name": "r²SCAN", "program": "dft", "known_error": "These runs use's own PAW data, which differ from the ground state's."}, "notes": ["The gradients are for atoms at rest. Vzz is the tensor's principal value of largest size. A coupling is the size of eQVzz/h, for the isotope's tabulated quadrupole moment Q (Stone, IAEA, INDC(NDS)-0833, 2021). A site's number counts its element's sites in the structure's order.", "Spin–orbit coupling is left out, which can move the gradients at and beside Ir and Sn. In our tests it moved some heavy elements' by next to nothing, and Bi's in Bi₂Se₃ by over half."], "caution": "Some of these results are doubtful; see the notes after them.", "structure": {"cell": {"a": 11.948, "b": 4.727, "c": 8.961, "beta": 104.25}, "sites": [["Sr", "2a", 0, 0, 0], ["Sr", "4i", 0.388, 0, 0.3084], ["Ir", "4i", 0.3009, 0, 0.6267], ["Sn", "4i", 0.11, 0, 0.402], ["Sn", "4i", 0.2855, 0, 0.9138]], "relaxed_in": "r²SCAN", "starting_structure": "a calculated one from the Alexandria database"}, "values": {"sites": {"Sr1": {"Vzz_1e21_V_per_m2": 3.52, "asymmetry": 0.54, "isotope": "87Sr", "quadrupole_coupling_size_MHz": 26.0, "highest_NQR_line_MHz": 4.22}, "Sr2": {"Vzz_1e21_V_per_m2": -3.18, "asymmetry": 0.76, "isotope": "87Sr", "quadrupole_coupling_size_MHz": 23.4, "highest_NQR_line_MHz": 3.72}, "Ir": {"Vzz_1e21_V_per_m2": 9.14, "asymmetry": 0.63, "Vzz_axis": "towards a neighbouring Sn", "isotope": "191Ir", "quadrupole_coupling_size_MHz": 180, "highest_NQR_line_MHz": 96.0}, "Sn1": {"Vzz_1e21_V_per_m2": 21.6, "asymmetry": 0.39}, "Sn2": {"Vzz_1e21_V_per_m2": -19.7, "asymmetry": 0.64}}}, "ground_state": {"method": "r²SCAN", "program": "dft", "energy_above_hull_meV_per_atom": 48, "magnetic_order": "none"}, "notes_on_the_results": {"notes": ["By Löwdin's projections in the DFT code, Ir's d orbitals hold 8.20 electrons, and dxy + dx²−y² − (dxz + dyz)/2 − dz² is +0.09, with z along the axis of Vzz. These counts move charge from anions to cations, so they compare only between sites with like neighbours, and to about 0.03 electron. A positive imbalance makes Vzz more positive, but uneven p orbitals, which aren't counted, often outweigh it.", "The gradient at Ir is less sure than the known error says.", "At Sr1, Sr2, Sn1 and Sn2, a coarser mesh of k-points may change the gradient by up to a quarter, or by 0.04 × 10²¹ V/m² where it is small."]}, "run_times": {"this_property": ["r²SCAN single point with electric field gradients (9 atoms, 1,728 k-points): 1.8 min on 16 vCPUs (Intel Xeon).", "r²SCAN single point with electric field gradients on a coarser k-mesh as a check (9 atoms, 810 k-points): 2.7 min on 4 vCPUs (Intel Xeon).", "r²SCAN single point (9 atoms, 432 k-points): 11 s on 16 vCPUs (AMD EPYC).", "Together these used 42 vCPU-minutes."]}}